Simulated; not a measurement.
{"formula": "Pr5Mg41", "space_group": "I4/m", "property": "relaxed structure and formation energy", "method": {"name": "r²SCAN", "program": "our DFT code", "known_error": "On compounds of trivalent lanthanides with 4f in the core in our tests, it missed measured volumes by 1.5% and five formation enthalpies by 0.1 eV per atom on average. Its competing phases and elements may have used any of our builds. Put on one zero, their energies agreed within 0.13 meV per atom in nine of ten, but about one magnetic run in fifty ended in another state."}, "notes": ["A learned potential took the relaxation's first steps, and DFT finished it. No distortion of lower symmetry was looked for, except any that an order of spins or orbitals brings, so the crystal may be unstable against one.", "The hull is built from a list of measured and predicted phases of these elements, in the same method. Most of those were relaxed by a learned potential and then loosely by DFT, which in a few left the potential's cell as it was.", "The states at the Fermi level are averaged over about 0.1 eV.", "A label such as Pr1 counts that element's sites, in the structure's order.", "The formation energy is relative to double hcp Pr and hcp Mg.", "Our list of phases has no other structure of this formula, so none was compared.", "Pr is calculated as trivalent, with its 4f electrons held in the core, so their moment and levels are left out. Its PAW file is pslibrary's, regenerated with an added f projector that was set by agreement with VASP.", "Holding 4f in the core leaves false steps in formation energy from one lanthanide to the next. The energy above the hull mostly cancels these steps. A frozen 4f shell overstates the lanthanides' contraction."], "values": {"formation_energy_eV_per_atom": -0.081, "energy_above_hull_meV_per_atom": 0, "band_gap_eV": 0.0, "states_at_fermi_level_per_eV_per_atom": 0.31, "unenhanced_sommerfeld_coefficient_mJ_per_K2_per_mol_of_atoms": 0.74, "density_g_per_cm3": 2.52, "volume_Å3_per_atom": 24.38, "magnetic_order_without_4f_moments": "none", "dimensions_of_bonding": 3, "is_polar": false, "nearest_neighbours_Å": {"Mg–Mg": 2.87, "Pr–Mg": 3.41}, "neighbours": {"Pr1": "20 Mg (4 at 3.71, 8 at 3.78 and 8 at 3.93 Å)", "Pr2": "16 Mg at 3.41 to 3.71 Å", "Mg1": "8 Mg at 3.04 Å [cube]", "Mg2 and Mg6": "10 Mg at 2.95 to 3.23 Å and 2 Pr at 3.70 to 3.78 Å [icosahedron]", "Mg3": "9 Mg at 2.87 to 3.32 Å and 1 Pr at 3.66 Å", "Mg4": "12 Mg at 3.09 to 3.50 Å and 2 Pr at 3.50 and 3.71 Å", "Mg5": "10 Mg at 2.95 to 3.21 Å and 2 Pr at 3.41 and 3.48 Å [icosahedron]", "Mg7": "9 Mg at 2.96 to 3.50 Å and 3 Pr (1 at 3.49, 1 at 3.53 and 1 at 3.93 Å)", "Mg8": "10 Mg at 3.01 to 3.49 Å and 2 Pr at 3.66 and 3.67 Å"}, "lowest_mixture_of_other_formulas": [{"formula": "Pr2Mg17", "space_group": "R-3m", "share_of_atoms": 0.976, "formation_energy_eV_per_atom": -0.079, "structure_is_by_analogy": true}, {"formula": "PrMg3", "space_group": "Fm-3m", "share_of_atoms": 0.024, "formation_energy_eV_per_atom": -0.151, "structure_is_from": "the Materials Project"}], "energy_above_that_mixture_meV_per_atom": -1}, "structure": {"cell": {"a": 14.704, "c": 10.375}, "sites": [["Pr", "2a", 0, 0, 0], ["Pr", "8h", 0.2365, 0.4291, 0], ["Mg", "2b", 0, 0, 0.5], ["Mg", "8f", 0.25, 0.25, 0.25], ["Mg", "8h", 0.0111, 0.5969, 0], ["Mg", "8h", 0.1218, 0.2209, 0], ["Mg", "8h", 0.2161, 0.6601, 0], ["Mg", "16i", 0.0613, 0.7724, 0.1464], ["Mg", "16i", 0.0764, 0.1358, 0.3082], ["Mg", "16i", 0.0765, 0.3672, 0.2573]], "relaxed_in": "r²SCAN", "before_relaxation": {"source": "a calculated one from the Materials Project", "space_group": "I4/m", "cell": {"a": 14.733, "c": 10.48}, "sites": [["Pr", "2a", 0, 0, 0], ["Pr", "8h", 0.2362, 0.4293, 0], ["Mg", "2b", 0, 0, 0.5], ["Mg", "8f", 0.25, 0.25, 0.25], ["Mg", "8h", 0.0096, 0.5974, 0], ["Mg", "8h", 0.122, 0.2214, 0], ["Mg", "8h", 0.2172, 0.6591, 0], ["Mg", "16i", 0.0609, 0.7734, 0.1469], ["Mg", "16i", 0.0767, 0.136, 0.3098], ["Mg", "16i", 0.0766, 0.3669, 0.2584]]}}, "notes_on_the_results": {"notes": ["The relaxed crystal is itself among the listed phases, one from the Materials Project, and the Materials Project or the COD lists a sample in its space group.", "No moments survive from a start with parallel spins."]}, "run_times": {"relaxation_and_ground_state": ["The learned potential PET-OMat, first guess at the structure, which DFT may not use (46 atoms): 8 s on 4 vCPUs (Intel Xeon).", "Our DFT code, r²SCAN single point, 4 runs (46 atoms): from 52 s (32 k-points, light settings) to 2.5 min (32 k-points, spin-polarised, light settings) on 4 vCPUs (Intel Xeon), summing to 6.4 min.", "Our DFT code, r²SCAN relaxation (46 atoms, 45 k-points, 5 steps): 19 s on 16 vCPUs (AMD EPYC).", "Our DFT code, r²SCAN single point with band energies (46 atoms, 45 k-points, bands at 42 k-points): 35 s on 16 vCPUs (AMD EPYC).", "Together these used 41 vCPU-minutes."]}}